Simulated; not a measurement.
{"formula": "La3Ir2Zn", "space_group": "Pnma", "property": "orbital make-up of the electronic states", "method": {"name": "r²SCAN, with Löwdin's projections of the states", "program": "our DFT code", "known_error": "In our tests on 61 crystals, our DFT code and VASP agreed within 0.05 eV on a centre and 1 point on a share nine times in ten, but another choice of orbitals often changes a share by 10 to 60% of itself, and typically moves a centre by 0.1 eV, or by 0.3 for an early metal's d and 0.7 for a metal's p."}, "notes": ["Our DFT code projects the states on free atoms' orbitals, made orthogonal by Löwdin's method, and our own script averages over energy, so counts and shares are approximate.", "A shell's centre is the mean energy of the middle 80% of its filled states, over all its element's atoms, and its marks are the means around their 10% and 90% points. Its count includes its share of the bonds, so a formally empty shell has one too.", "In our tests against measurement (in arXiv:1505.05245 and arXiv:2007.11150), r²SCAN put the d states of Zn and Cd 1.6 to 3.2 eV too high.", "Energies are from the Fermi level, and states are counted down to −12 eV, or −17 for La 5d and Zn 3d. A shell may have gaps between its marks, so its centre is a mean and needn't be a level. Weight in a distant band can pull a mark far out, and the centre too.", "Densities of states are of both spins, and are converged to about 5%, except beside narrow peaks and in dips. Those at the Fermi level are averaged over about 0.1 eV, so beside a steep edge they take in its tail.", "The rest of the states lies in shells that aren't named, such as most elements' outer s, or in no orbital, as between the atoms. Most metals' empty p shells aren't projected on, so their neighbours' counts and shares take in part of that weight.", "The d shell of La is wide enough to take in part of the neighbours' states, so its weight in the filled states and at the Fermi level can be too high.", "The f shell of La is empty in the free atom, so its count is mixed in from other states, and its weight in the filled states and at the Fermi level depends much on the projection.", "These states are calculated without spin–orbit coupling, which would split Ir 5d."], "values": {"filled_shells": {"La 5d": {"electrons_per_atom": 2.2, "centre_eV": -2.27, "lower_mark_eV": -4.4, "upper_mark_eV": -0.3}, "La 4f": {"electrons_per_atom": 0.2, "centre_eV": -1.96, "lower_mark_eV": -3.3, "upper_mark_eV": -0.3}, "Ir 5d": {"electrons_per_atom": 8.1, "centre_eV": -2.46, "lower_mark_eV": -3.3, "upper_mark_eV": -1.7}, "Zn 3d": {"electrons_per_atom": 9.9, "centre_eV": -7.55, "lower_mark_eV": -7.6, "upper_mark_eV": -7.5}}, "states_at_the_fermi_level_per_eV_per_atom": 0.8, "mean_states_per_eV_per_atom_in_ranges_from_the_fermi_level": {"−1.5 to 0 eV": 0.53, "−0.3 to 0 eV": 0.6, "0 to 0.3 eV": 0.85, "0 to 1.5 eV": 0.92}, "shares_at_the_fermi_level_percent": {"La 5d": 60, "Ir 5d": 11, "La 4f": 6, "the rest": 22}, "states_at_the_fermi_level_per_eV_per_atom_of_its_element": {"La 5d": 0.96, "La 4f": 0.094, "Ir 5d": 0.27, "Zn 3d": 0.012}}, "structure": {"cell": {"a": 12.323, "b": 4.122, "c": 12.014}, "sites": [["La", "4c", 0.0654, 0.25, 0.1265], ["La", "4c", 0.1923, 0.25, 0.8284], ["La", "4c", 0.3798, 0.25, 0.0775], ["Ir", "4c", 0.3198, 0.25, 0.488], ["Ir", "4c", 0.481, 0.25, 0.8177], ["Zn", "4c", 0.1295, 0.25, 0.3799]], "relaxed_in": "r²SCAN", "starting_structure": "a calculated one from the Alexandria database"}, "ground_state": {"method": "r²SCAN", "program": "our DFT code", "energy_above_hull_meV_per_atom": 24, "magnetic_order": "none"}, "notes_on_the_results": {"notes": ["Within 1.5 eV of the Fermi level the density of states, per eV and atom and averaged over about 0.1 eV, is highest (1.31) at the upper end of that range. Within 1.5 eV of the Fermi level it is lowest (0.31) at the lower end of that range."]}, "run_times": {"this_property": ["Our DFT code, r²SCAN single point with density of states (24 atoms, 81 k-points, 576-point k-mesh for the density of states): 3.5 min on 16 vCPUs (AMD EPYC)."]}}